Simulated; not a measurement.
{"formula": "MgSn4", "space_group": "P2_1/c", "property": "electric field gradients and quadrupole couplings", "method": {"name": "r²SCAN", "program": "dft", "known_error": "In our tests on 74 crystals, 83 quadrupole couplings of various elements lay typically 10% from the measured ones, and within 25% four times in five, though small ones can be far off."}, "notes": ["The gradients are for atoms at rest. Vzz is the tensor's principal value of largest size. A coupling is the size of eQVzz/h, for the isotope's tabulated quadrupole moment Q (Stone, IAEA, INDC(NDS)-0833, 2021). A site's number counts its element's sites in the structure's order.", "Spin–orbit coupling is left out, which can move the gradients at and beside Sn. In our tests it moved some heavy elements' by next to nothing, and Bi's in Bi₂Se₃ by over half.", "The remaining notes are on the crystal's structure and ground state.", "r²SCAN puts grey tin, the reference for Sn, about 0.1 eV per atom too far below white tin, the metal (against the real difference in Mehl et al., arXiv:2010.07168). So a metal's formation energy can be about 0.1 eV too high for each Sn atom, as our fit to measured intermetallics also finds, with a wide scatter. That changes its energy above the hull only where elemental Sn is a competing phase."], "caution": "Some of these results are doubtful; see the notes after them.", "values": {"sites": {"Mg": {"Vzz_1e21_V_per_m2": 2.14, "asymmetry": 0.42, "Vzz_axis": "at 84° to its shortest bond (to Sn)", "isotope": "25Mg", "quadrupole_coupling_size_MHz": 10.3, "highest_NQR_line_MHz": 2.99}, "Sn1": {"Vzz_1e21_V_per_m2": -7.16, "asymmetry": 0.54}, "Sn2": {"Vzz_1e21_V_per_m2": 10.8, "asymmetry": 0.67}}}, "structure": {"cell": {"a": 5.891, "b": 4.486, "c": 11.078, "beta": 102.75}, "sites": [["Mg", "2a", 0, 0, 0], ["Sn", "4e", 0.1438, 0.1113, 0.7185], ["Sn", "4e", 0.4672, 0.7438, 0.0803]], "relaxed_in": "r²SCAN", "starting_structure": "a calculated one from the Alexandria database"}, "ground_state": {"method": "r²SCAN", "program": "dft", "energy_above_hull_meV_per_atom": 154, "magnetic_order": "none"}, "notes_on_the_results": {"notes": ["At Sn1 and Sn2, a coarser mesh of k-points may change the gradient by up to a quarter, or by 0.04 × 10²¹ V/m² where it is small."]}, "run_times": {"this_property": ["r²SCAN single point with electric field gradients, 2 runs (10 atoms): 25 s (672 k-points) and 56 s (1,400 k-points) on 16 vCPUs (Intel Xeon)."]}}